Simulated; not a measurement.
{"formula": "In11Sb3O24", "space_group": "P1", "property": "refractive index and optical absorption", "method": {"name": "r²SCAN by independent particles, moved to HSE06's gap, without excitons, local fields, phonons or spin–orbit coupling", "program": "dft", "known_error": "In our tests on 54 crystals with direct gaps over 1.2 eV, it missed the refractive index measured below the gap by 3% on average, while Abbe numbers were about a quarter too high, and absorption near the edge was often only half the measured."}, "notes": ["If p, d or f levels of Sb form a band edge, spin–orbit coupling mixes them, which can brighten a weak or forbidden transition, though not one that parity forbids, and can shrink the spread between polarisations.", "The onsets share the error of HSE06's gap. In our tests on 31 oxides and halides of Zn, Cd, Ga, In, Ge, Sn or Sb, HSE06's gap was nearly always narrower than the measured one, by 0.55 eV on average.", "The remaining notes are on the crystal's structure and ground state.", "The gap of an oxide of Zn, Cd, In or tetravalent Sn in r²SCAN is often half the real one."], "structure": {"cell": {"a": 8.06, "b": 8.094, "c": 8.145, "alpha": 71.08, "beta": 72.17, "gamma": 72.23}, "sites": [["In", "1a", 0, 0, 0], ["In", "1a", 0.0181, 0.7977, 0.6722], ["In", "1a", 0.124, 0.6044, 0.3216], ["In", "1a", 0.1923, 0.3306, 0.9696], ["In", "1a", 0.2972, 0.1337, 0.6087], ["In", "1a", 0.333, 0.9276, 0.2862], ["In", "1a", 0.4827, 0.5056, 0.5021], ["In", "1a", 0.5174, 0.2956, 0.186], ["In", "1a", 0.6998, 0.8227, 0.4557], ["In", "1a", 0.8022, 0.633, 0.113], ["In", "1a", 0.8324, 0.4356, 0.7851], ["Sb", "1a", 0.4126, 0.7153, 0.8964], ["Sb", "1a", 0.618, 0.113, 0.8304], ["Sb", "1a", 0.9098, 0.2097, 0.3926], ["O", "1a", 0.0462, 0.1349, 0.1684], ["O", "1a", 0.0851, 0.2269, 0.8077], ["O", "1a", 0.1276, 0.0773, 0.4814], ["O", "1a", 0.1957, 0.8563, 0.8022], ["O", "1a", 0.2359, 0.7103, 0.4794], ["O", "1a", 0.2785, 0.7996, 0.1136], ["O", "1a", 0.3264, 0.386, 0.4064], ["O", "1a", 0.3266, 0.4899, 0.0282], ["O", "1a", 0.4225, 0.2988, 0.7299], ["O", "1a", 0.4245, 0.1208, 0.0554], ["O", "1a", 0.4891, 0.042, 0.3898], ["O", "1a", 0.5003, 0.9521, 0.7739], ["O", "1a", 0.5411, 0.6392, 0.6736], ["O", "1a", 0.584, 0.7185, 0.3069], ["O", "1a", 0.6325, 0.5813, 0.9816], ["O", "1a", 0.6896, 0.3485, 0.3101], ["O", "1a", 0.7239, 0.2142, 0.9717], ["O", "1a", 0.7747, 0.2728, 0.6312], ["O", "1a", 0.8141, 0.9077, 0.885], ["O", "1a", 0.828, 0.9869, 0.5123], ["O", "1a", 0.9104, 0.7979, 0.2076], ["O", "1a", 0.9124, 0.6283, 0.5628], ["O", "1a", 0.9923, 0.554, 0.8901], ["O", "1a", 0.9922, 0.4334, 0.2727]], "relaxed_in": "r²SCAN", "starting_structure": "a calculated one from the Materials Project"}, "values": {"refractive_index_at_long_wavelengths": 2.01, "electronic_permittivity": 4.02, "refractive_index_at_589_nm": 2.06, "refractive_index_at_589_nm_by_polarisation": {"at 22° from c": 2.06, "nearly perpendicular to the bc plane": 2.07, "at 42° from b": 2.07}, "birefringence_at_long_wavelengths": 0.015, "birefringence_at_589_nm": 0.012, "abbe_number": null, "onset_of_direct_absorption_at_1_per_μm_eV": 3.15, "onset_above_band_gap_eV": 0.51, "onset_of_direct_absorption_at_10_per_μm_eV": 4.08, "direct_absorption_at_589_nm_per_μm": 0, "efficiency_of_an_ideal_solar_cell_0.5_μm_thick_by_direct_absorption_percent": 4.0}, "ground_state": {"method": "r²SCAN", "program": "dft", "energy_above_hull_meV_per_atom": 18, "magnetic_order": "none"}, "notes_on_the_results": {"notes": ["Every transition is moved up by 0.95 eV, which makes the least direct gap 2.66 eV, as in HSE06. That is also its band gap, to within 0.02 eV.", "The transition across r²SCAN's least direct gap, at Γ, is weak: its Kane energy 2|p|²/m is 0.20 eV, as a mean over polarisations. The first transition at that point whose mean Kane energy is 1 eV or more lies 0.68 eV higher.", "Direct absorption that is under 1 per μm, but can still matter in a thick piece, begins at the least direct gap of 2.66 eV.", "Some polarisation reaches 1 per μm at 3.07 eV, and at 3.35 eV all of them do, a spread of 0.28 eV. The first polarisation lies at 34° from b and the last at 49° from b, 77° apart.", "The mean index rises by 0.0512 from 656 to 486 nm, for an Abbe number of 20.8, which doesn't count, since the crystal absorbs at or near those wavelengths.", "Sunlight (AM1.5G) offers 4.6 mA/cm² above the band gap of 2.65 eV, of which a film 500 nm thick on a mirror, with no reflection at its front, absorbs 1.9. With only the radiative loss of a perfect absorber with that gap, a film's efficiency would be 4.0%."]}, "run_times": {"this_property": ["HSE06 single point with band energies (38 atoms, 3×3×3 k-mesh, bands at 7 k-points): 54 s on 32 vCPUs (AMD EPYC).", "r²SCAN single point with independent-particle optics (38 atoms, 36 k-points, 271 bands, k·p interpolation between the k-points): 78 s on 16 vCPUs (AMD EPYC).", "r²SCAN single point with independent-particle optics (38 atoms, 36 k-points, 1 k-point for the optics, 52 empty bands): 37 s on 16 vCPUs (AMD EPYC).", "Together these used 59 vCPU-minutes."]}}